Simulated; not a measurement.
{"formula": "CaCl2·4H2O", "space_group": "P2_1/c", "property": "refractive index and optical absorption", "method": {"name": "r²SCAN+rVV10 by independent particles, moved to HSE06's gap, without excitons, local fields, phonons or spin–orbit coupling", "program": "dft", "known_error": "In our tests on three crystals of molecules or rare-gas atoms the refractive index was 6 to 9% too high, partly because their relaxed cells are denser than the measured ones."}, "notes": ["The onsets rest on HSE06's gap, which is too narrow in such crystals, and leave out excitons, which lower a real edge and so take back much of that error, or reverse it. In our two tests, that gap lay 0.3 and 0.4 eV above the measured edge of absorption.", "The remaining notes are on the crystal's structure and ground state.", "Another structure of this formula may hold other molecules, as an isomer does, and then isn't a form of the same compound.", "In a crystal of molecules, the gap in r²SCAN+rVV10 was typically 35 to 45% narrower than by G₀W₀ in our tests."], "caution": "The crystal's structure or ground state is in some doubt; see the notes after the results.", "structure": {"cell": {"a": 6.109, "b": 7.245, "c": 8.765, "beta": 110.63}, "sites": [["Ca", "2a", 0, 0, 0], ["O", "4e", -0.0027, -0.0017, 0.7337], ["O", "4e", 0.2844, 0.2292, 0.0725], ["H", "4e", 0.1092, 0.564, 0.8602], ["H", "4e", 0.1082, 0.5623, 0.1929], ["H", "4e", 0.3902, 0.2385, 0.1854], ["H", "4e", 0.3844, 0.2547, 0.0096], ["Cl", "4e", 0.3244, 0.7219, 0.0802]], "relaxed_in": "r²SCAN+rVV10", "starting_structure": "a calculated one from the Materials Project"}, "values": {"refractive_index_at_long_wavelengths": 1.52, "electronic_permittivity": 2.32, "refractive_index_at_589_nm": 1.53, "refractive_index_at_589_nm_by_polarisation": {"along b": 1.51, "at 16° from c": 1.55, "at 36° from a": 1.55}, "birefringence_at_long_wavelengths": 0.044, "birefringence_at_589_nm": 0.045, "abbe_number": 59, "onset_of_direct_absorption_at_1_per_μm_eV": 7.11, "onset_above_band_gap_eV": 0.17, "onset_of_direct_absorption_at_10_per_μm_eV": 7.7, "direct_absorption_at_589_nm_per_μm": 0, "efficiency_of_an_ideal_solar_cell_0.5_μm_thick_by_direct_absorption_percent": 0.0}, "ground_state": {"method": "r²SCAN+rVV10", "program": "dft", "energy_above_hull_meV_per_atom": 19, "magnetic_order": "none"}, "notes_on_the_results": {"notes": ["Every transition is moved up by 1.04 eV, which makes the least direct gap 7.00 eV, as in HSE06. The band gap in HSE06 is 6.94 eV, and without phonons nothing is absorbed between the two.", "The transition across r²SCAN+rVV10's least direct gap, at Γ, is forbidden or nearly so: its Kane energy 2|p|²/m is under 0.01 eV. The first transition at that point whose mean Kane energy is 1 eV or more lies 0.10 eV higher.", "Some polarisation reaches 1 per μm at 7.09 eV, and at 7.26 eV all of them do, a spread of 0.17 eV. The first polarisation lies along b and the last perpendicular to the bc plane, 90° apart.", "Up to 14 eV, the mean ε₂, smoothed by 0.1 eV, has peaks of 3.1 at 9.7 eV, 3.2 at 11.0 eV and 2.6 at 12.8 eV.", "The remaining notes are on the crystal's structure and ground state.", "The crystal lies 19 meV per atom above another structure of this formula, one from the Materials Project in space group P-1."]}, "run_times": {"this_property": ["HSE06 single point with band energies (30 atoms, 20 k-points, bands at 6 k-points): 17 s on 16 vCPUs (AMD EPYC).", "r²SCAN+rVV10 single point with independent-particle optics (30 atoms, 48 k-points, 24-point k-mesh for the optics, 154 bands, k·p interpolation between the k-points): 26 s on 16 vCPUs (AMD EPYC).", "r²SCAN+rVV10 single point with independent-particle optics (30 atoms, 48 k-points, 1 k-point for the optics, 68 empty bands): 15 s on 16 vCPUs (AMD EPYC).", "Together these used 15 vCPU-minutes."]}}